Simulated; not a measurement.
{"formula": "Ba4RhSbO8", "space_group": "Cmmm", "property": "electric field gradients and quadrupole couplings", "method": {"name": "r²SCAN", "program": "dft", "known_error": "In our tests on 74 crystals, 83 quadrupole couplings of various elements lay typically 10% from the measured ones, and within 25% four times in five, though small ones can be far off."}, "notes": ["The gradients are for atoms at rest. Vzz is the tensor's principal value of largest size. A coupling is the size of eQVzz/h, for the isotope's tabulated quadrupole moment Q (Stone, IAEA, INDC(NDS)-0833, 2021). A site's number counts its element's sites in the structure's order.", "Spin–orbit coupling is left out, which can move the gradients at and beside Sb. In our tests it moved some heavy elements' by next to nothing, and Bi's in Bi₂Se₃ by over half."], "caution": "The crystal's structure or ground state is in some doubt; see the notes after the results.", "values": {"sites": {"Ba1": {"Vzz_1e21_V_per_m2": 5.01, "asymmetry": 0.61, "isotope": "137Ba", "quadrupole_coupling_size_MHz": 28.6, "highest_NQR_line_MHz": 15.2}, "Ba2": {"Vzz_1e21_V_per_m2": -3.4, "asymmetry": 0.62, "isotope": "137Ba", "quadrupole_coupling_size_MHz": 19.4, "highest_NQR_line_MHz": 10.3}, "Rh": {"Vzz_1e21_V_per_m2": -12.4, "asymmetry": 0.01}, "Sb": {"Vzz_1e21_V_per_m2": -10.7, "asymmetry": 0.02, "Vzz_axis": "along b (towards a neighbouring O)", "isotope": "121Sb", "quadrupole_coupling_size_MHz": 140, "highest_NQR_line_MHz": 42.1}, "O1": {"Vzz_1e21_V_per_m2": 8.1, "asymmetry": 0.07, "isotope": "17O", "quadrupole_coupling_size_MHz": 5.02, "highest_NQR_line_MHz": 1.5}, "O2": {"Vzz_1e21_V_per_m2": 9.31, "asymmetry": 0.04, "isotope": "17O", "quadrupole_coupling_size_MHz": 5.76, "highest_NQR_line_MHz": 1.73}, "O3": {"Vzz_1e21_V_per_m2": 13.4, "asymmetry": 0.06, "isotope": "17O", "quadrupole_coupling_size_MHz": 8.32, "highest_NQR_line_MHz": 2.49}}}, "structure": {"cell": {"a": 5.76, "b": 13.321, "c": 5.76}, "sites": [["Ba", "4i", 0, 0.3535, 0], ["Ba", "4j", 0, 0.144, 0.5], ["Rh", "2a", 0, 0, 0], ["Sb", "2c", 0.5, 0, 0.5], ["O", "4i", 0, 0.158, 0], ["O", "4j", 0, 0.3509, 0.5], ["O", "8o", 0.2535, 0, 0.2576]], "relaxed_in": "r²SCAN", "starting_structure": "a guess, made by putting other elements into another crystal's structure, and relaxing or resizing it with learned potentials"}, "ground_state": {"method": "r²SCAN", "program": "dft", "energy_above_hull_meV_per_atom": 0, "magnetic_order": "none"}, "notes_on_the_results": {"notes": ["By Löwdin's projections, Sb's p orbital along the axis of Vzz holds 0.62 electrons, and the two across it 0.59 each on average. These counts move charge from anions to cations, so they compare only between sites with like neighbours, and to about 0.03 electron. In our tests an imbalance of under 0.2 electron followed the gradient poorly.", "The remaining notes are on the crystal's structure and ground state.", "In our tests on compounds of Rh, Ir, Pd, Pt or Au with oxygen or a halogen, so narrow a gap in r²SCAN was typically 45 to 65% narrower than HSE06's, which may itself be too wide."]}, "run_times": {"this_property": ["r²SCAN single point with electric field gradients (14 atoms, 200 k-points): 16 s on 4 vCPUs (AMD EPYC).", "r²SCAN single point (14 atoms, 200 k-points): 26 s on 4 vCPUs (AMD EPYC).", "Together these used 2.8 vCPU-minutes."]}}